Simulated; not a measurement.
{"material": "amorphous Fe₈₄B₁₀Ni₆", "nominal_atomic_percent": {"B": 10.0, "Fe": 84.0, "Ni": 6.0}, "how_its_cells_were_made": "The learned potential PET-OMat-S 1.0 cooled 4 melts of about 100 atoms (starting temperature 2400 to 2600 K) at 66 to 73 K/ps, with its pressure corrected to DFT's, to 45% of their starting temperature, and then to 300 K in a few ps. VASP, in r²SCAN at one k-point, with collinear spin from a ferromagnetic start, then relaxed each glass's atoms and volume at 0 K. So fast a quench leaves more disorder than a real glass has, and the composition may really crystallise or unmix.", "cell": "Number 4 of 4. One cell's values scatter about the glass's.", "atoms_in_the_cell": {"B": 10, "Fe": 84, "Ni": 6}, "structure": {"method": "A learned potential's quench, relaxed in r²SCAN by VASP.", "cubic_cell_side_angstrom": 10.415, "positions_angstrom": {"B": [[0.3, 5.79, 9.64], [5.98, 8.58, 3.78], [8.31, 3.42, 9.43], [4.59, 2.52, 0.84], [0.59, 9.11, 0.1], [3.96, 5.46, 8.33], [5.51, 5.87, 0.6], [6.19, 9.43, 0.26], [6.59, 4.08, 5.75], [8.75, 10.09, 2.29]], "Fe": [[5.85, 6.47, 8.79], [0.95, 2.05, 8.12], [4.02, 7.31, 7.35], [7.49, 4.81, 7.56], [1.38, 5.25, 2.57], [7.43, 8.04, 9.77], [2.71, 9.63, 3.88], [7.2, 8.47, 2.06], [10.02, 5.86, 7.49], [5.33, 1.71, 2.66], [0.91, 3.03, 1.64], [4.35, 7.82, 4.84], [1.85, 6.16, 8.31], [6.75, 2.31, 0.29], [5.14, 4.02, 7.36], [0.19, 8.54, 7.09], [1.94, 7.43, 5.83], [5.07, 10.15, 5.03], [9.34, 3.3, 7.55], [4.74, 4.09, 4.41], [1.12, 4.13, 6.86], [7.24, 0.56, 6.49], [0.12, 2.58, 5.44], [3.33, 2.59, 6.58], [4.95, 0.73, 7.25], [5.83, 6.05, 5.93], [7.13, 4.71, 3.74], [6.56, 4.43, 9.78], [5.56, 6.6, 2.99], [3.25, 9.45, 6.56], [0.01, 3.58, 9.78], [0.72, 5.37, 4.87], [9.12, 6.12, 3.2], [9.73, 3.61, 3.44], [9.98, 7.77, 9.22], [3.23, 5.18, 6.29], [8.14, 2.65, 5.48], [5.77, 4.12, 1.84], [6.97, 2.47, 7.99], [3.59, 1.55, 4.41], [9.37, 0.79, 4.09], [8.69, 5.03, 5.54], [3.6, 6.86, 9.87], [1.42, 7.23, 0.5], [3.7, 5.77, 1.69], [5.83, 2.15, 5.26], [7.35, 7.38, 4.68], [2.17, 3.52, 4.43], [8.61, 9.23, 5.75], [8.97, 9.89, 0.17], [1.19, 1.39, 3.45], [0.57, 9.78, 2.18], [4.32, 4.36, 10.2], [4.84, 9.66, 2.51], [1.93, 4.85, 0.22], [2.72, 3.81, 8.53], [2.66, 2.35, 10.4], [3.14, 5.93, 4.03], [2.84, 0.61, 8.61], [5.15, 7.86, 0.81], [7.17, 10.33, 3.96], [0.39, 10.21, 8.71], [8.36, 3.9, 1.23], [4.69, 9.1, 9.01], [9.33, 1.63, 1.6], [8.01, 7.2, 7.29], [4.78, 2.26, 9.05], [2.99, 0.99, 1.92], [0.78, 0.94, 0.25], [4.75, 0.51, 0.3], [1.02, 7.52, 3.41], [2.13, 8.51, 8.64], [9.17, 8.6, 3.53], [7.55, 2.34, 3.06], [0.57, 9.49, 4.88], [8.61, 5.69, 9.55], [6.09, 8.7, 6.88], [3.32, 3.47, 2.26], [1.73, 0.85, 6.07], [9.5, 7.82, 1.24], [6.74, 0.22, 9.08], [7.03, 0.39, 1.44], [9.8, 7.2, 5.36], [2.73, 9.51, 0.39]], "Ni": [[10.05, 5.43, 1.11], [3.03, 7.93, 2.21], [9.69, 0.74, 6.73], [8.98, 1.46, 9.17], [8.52, 9.5, 8.11], [7.41, 6.13, 1.23]]}}, "density": {"method": "The volume that VASP's r²SCAN gave after the learned potential's quench.", "known_error": "Against 31 measured amorphous metals it was 3% high on average, and its root-mean-square error in a change was 9%.", "g_per_cm3": 7.57}}